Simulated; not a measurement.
{"formula": "C12H14N4O4", "space_group": "P-1", "property": "effective masses", "method": {"name": "r²SCAN+rVV10 without spin–orbit coupling or phonons, as the bare bands' conductivity masses, averaged over each edge's carriers at 300 K", "program": "The DFT code and BoltzTraP2 26.3.1"}, "notes": ["A carrier's mass is the harmonic mean over directions.", "The distance to the next band is the least at one k-point, among the states within 0.1 eV of the edge.", "Values are capped at 50 mₑ. A heavier mass is only rough, and the interpolation's noise can make it far too light.", "Coordinates of k are in the reciprocal axes of the conventional cell."], "caution": "The crystal's structure or ground state is in some doubt; see the notes after the results.", "structure": {"cell": {"a": 6.798, "b": 7.722, "c": 11.6, "alpha": 89.13, "beta": 78.14, "gamma": 80.24}, "sites": [["C", "2i", 0.0081, 0.2207, 0.1231], ["C", "2i", 0.1112, 0.228, -0.006], ["C", "2i", 0.1618, 0.1404, 0.1978], ["C", "2i", 0.2325, 0.6437, 0.4966], ["C", "2i", 0.2737, 0.3442, 0.9832], ["C", "2i", 0.3001, 0.6857, 0.3785], ["C", "2i", 0.348, 0.2259, 0.1766], ["C", "2i", 0.3378, 0.6774, 0.5797], ["C", "2i", 0.4219, 0.2012, 0.5711], ["C", "2i", 0.4366, 0.2673, 0.052], ["C", "2i", 0.4691, 0.7651, 0.3453], ["C", "2i", 0.4826, 0.2467, 0.4506], ["H", "2i", -0.0001, 0.2768, 0.9403], ["H", "2i", 0.0587, 0.6452, 0.8444], ["H", "2i", 0.1157, 0.8553, 0.8643], ["H", "2i", 0.0852, 0.1432, 0.2904], ["H", "2i", 0.0977, 0.5841, 0.5219], ["H", "2i", 0.1817, 0.095, 0.9601], ["H", "2i", 0.2109, 0.0005, 0.1726], ["H", "2i", 0.2019, 0.4752, 0.0194], ["H", "2i", 0.2533, 0.161, 0.394], ["H", "2i", 0.2878, 0.6457, 0.6709], ["H", "2i", 0.3465, 0.3614, 0.8917], ["H", "2i", 0.4508, 0.6477, 0.9476], ["H", "2i", 0.4797, 0.1996, 0.7449], ["H", "2i", 0.5202, 0.1433, 0.008], ["O", "2i", 0.0502, 0.5634, 0.3201], ["O", "2i", 0.1406, 0.0911, 0.5419], ["O", "2i", 0.2056, 0.0813, 0.717], ["O", "2i", 0.256, 0.6839, 0.1874], ["N", "2i", 0.1952, 0.6427, 0.2897], ["N", "2i", 0.2462, 0.1202, 0.613], ["N", "2i", 0.3788, 0.2188, 0.3678], ["N", "2i", 0.4473, 0.263, 0.2539]], "relaxed_in": "r²SCAN+rVV10", "starting_structure": "a measured one from the Crystallography Open Database"}, "values": {"electron_mass_mₑ": 4.5, "electron_masses_by_direction_mₑ": {"along a": 1.6, "at 3° from the normal to the ac plane": 19, "normal to the ab plane": "over 50"}, "electron_density_of_states_mass_mₑ": 6.7, "effective_density_of_conduction_states_at_300_K_per_cm3": 4.4e+20, "conduction_bottom_at": "zone-boundary point k = (0, 0, 0.5)", "distance_to_the_next_conduction_band_eV": 0.0, "hole_mass_mₑ": 9.2, "hole_masses_by_direction_mₑ": {"at 4° from b": 3.7, "at 5° from c": 19, "at 2° from the normal to the bc plane": "over 50"}, "hole_density_of_states_mass_mₑ": 9.1, "effective_density_of_valence_states_at_300_K_per_cm3": 6.9e+20, "valence_top_at": "zone-boundary point k = (0.5, 0.5, 0.5)", "distance_to_the_next_valence_band_eV": 0.1}, "ground_state": {"method": "r²SCAN+rVV10", "program": "dft", "energy_above_hull_meV_per_atom": 398, "magnetic_order": "none"}, "notes_on_the_results": {"notes": ["Electrons, whose edge lies at the zone-boundary point k = (0, 0, 0.5): 1.63 mₑ along a, 18.7 at 3° from the normal to the ac plane and 260 normal to the ab plane, with a harmonic mean of 4.47. Their density-of-states mass, with all bands and valleys, is 6.73 mₑ. At the edge's own wavevector, the next band lies 0.11 eV higher. Among the states within 0.1 eV of the edge, that vertical distance falls to zero.", "Holes, whose edge lies at the zone-boundary point k = (0.5, 0.5, 0.5): 3.73 mₑ at 4° from b, 19.4 at 5° from c and 160 at 2° from the normal to the bc plane, with a harmonic mean of 9.20. Their density-of-states mass, with all bands and valleys, is 9.12 mₑ. At the edge's own wavevector, the next band lies 0.30 eV lower. Among the states within 0.1 eV of the edge, that vertical distance falls to about 0.10 eV.", "The remaining notes are on the crystal's structure and ground state.", "Its volume ends 9% smaller than in the measured structure from which it began. The calculation leaves out thermal and zero-point expansion.", "In our tests on crystals of molecules, so narrow a gap in r²SCAN+rVV10 was typically 25 to 40% narrower than HSE06's, which may itself be too narrow."], "on_the_method": {"known_error": "We have no test on crystals of molecules or on bands as narrow as its electrons' and holes', whose masses depend strongly on the functional, and whose real carriers often hop as small polarons."}}, "run_times": {"this_property": ["r²SCAN+rVV10 single point with band energies, 6 runs (68 atoms, 18 k-points): from 10 s (bands at 1 k-point) to 2.1 min (bands at 320 k-points) on 16 vCPUs (Intel Xeon), summing to 6.1 min.", "BoltzTraP2, band interpolation and Boltzmann transport (68 atoms, 6 bands, 455 irreducible k-points): 4 s on 4 vCPUs (AMD EPYC).", "Together these used 97 vCPU-minutes."]}}